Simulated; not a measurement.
{"formula": "ScW4O12", "space_group": "C2/m", "property": "magnetic ground state among collinear orders", "method": {"name": "r²SCAN+U (U = 3 eV on W)", "program": "dft", "known_error": "On oxides and halides with a U in our tests, it told rightly whether a magnet has a net moment or is an antiferromagnet in 158 of 184, missed measured ordered moments by 0.3 μB on average, and gave an order to 10 of 11 that really have none. Its competing phases and elements may have used any of our builds. Put on one zero, their energies agreed within 0.13 meV per atom in nine of ten, but about one magnetic run in fifty ended in another state."}, "notes": ["The moments are spins alone, and a site's is that within a sphere whose radius is about 0.4 of its atom's shortest bond. That holds only a third to three quarters of a 4d or 5d ion's spin.", "A label such as W1 counts that element's sites, in the structure's order.", "The values with spin–orbit coupling rest on a further run, with no atom moved and the spins started along c. All the others leave it out.", "The magnetic orders were compared without spin–orbit coupling, which is strong on W, and can change which is lowest.", "A U can give moments to a compound with one d electron that really has none, as it does the metal SrVO₃, and VO₂, whose ions really pair."], "caution": "Some of these results are doubtful; see the notes after them.", "structure": {"cell": {"a": 10.515, "b": 7.628, "c": 7.315, "beta": 133.89}, "sites": [["Sc", "2a", 0, 0, 0], ["W", "4e", 0.25, 0.25, 0], ["W", "4f", 0.25, 0.25, 0.5], ["O", "4i", 0.2211, 0, 0.4046], ["O", "4i", 0.2367, 0, 0.045], ["O", "8j", 0.0059, 0.2532, 0.8188], ["O", "8j", 0.1985, 0.2057, 0.6981]], "relaxed_in": "r²SCAN+U (U = 3 eV on W)", "starting_structure": "a calculated one from the Alexandria database"}, "values": {"magnetic_order": "antiferromagnetic", "kind_of_order_is_decided_in_this_method": true, "net_moment_μB_per_formula_unit": 0.0, "site_moments_μB": {"W1": [0.15, -0.15], "W2": [0.44, -0.44], "O4": [0.05, -0.05]}, "with_spin_orbit": {"sizes_of_spin_moments_μB": {"W": {"from": 0.13, "to": 0.4}}}, "without_it_on_the_same_k_points": {"sizes_of_spin_moments_μB": {"W": {"from": 0.15, "to": 0.43}}}, "list_of_orders": [{"order": "the ground state's order (spins opposed in none of the W1–W2 pairs at 3.67 Å, all of the W1–W1 pairs at 3.83 Å, all of the W2–W2 pairs at 3.83 Å and none at 5.25 Å)", "energy_meV_per_magnetic_atom": -6.7}, {"order": "spins opposed in all of the W2–W2 pairs at 3.83 Å and all at 5.25 Å (0.4 μB on only half of the W)", "energy_meV_per_magnetic_atom": -4.0}, {"order": "parallel spins", "energy_meV_per_magnetic_atom": 0}]}, "ground_state": {"method": "r²SCAN+U", "program": "dft", "energy_above_hull_meV_per_atom": 81}, "notes_on_the_results": {"notes": ["By their coarse meshes of k-points, the list's energies can be several meV off.", "Spins are opposed in all of the W2–W2 pairs at 3.81 Å and in none at 5.26 Å. The spins form alternating (010) layers, 3.8 Å apart. The pairs that O bridges at over 140° are W–O–W at 3.66 Å (148°) and 3.79 Å (153°), all parallel; and W–O–W at 3.81 Å (149 to 154°), all opposed.", "This is the lowest state found from 20 collinear starts. The list's distances and energies, per magnetic atom, are from rougher runs with fewer k-points, on the structure relaxed from parallel spins. With the two compared states relaxed and with the full k-points, this state lies 39 meV per magnetic atom below parallel spins. The list leaves out further states, from 0.0 up. The atoms that count as magnetic here are half of the W.", "This order ends lower than in the list, after a relaxation that shifts atoms by up to 0.09 Å.", "The electrons with a U may settle in several states, and this is the lowest that a search found in this cell.", "The crystal comes out as a metal with its U, which suits insulators: a U favours moments, and an order of charges or orbitals that would open a gap can be missed."]}}